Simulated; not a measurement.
{"material": "amorphous Ga₀.₇Y₀.₃O₁.₅ on 4H-SiC", "family": "amorphous insulators on GaN and silicon carbide", "design": {"channel": "4H-SiC", "host": "Ga", "guest": "Y", "share": 0.3, "nitrogen": 0}, "what": "band alignment of amorphous Ga₀.₇Y₀.₃O₁.₅ on 4H-SiC(0001)", "method": "The line-up is the mean of 10 stacks in r²SCAN, and the insulator's edges are the median of 6 vibrating cells in dielectric-dependent PBE0. All were quenched with the learned potential PET-MAD. The channel's edges are HSE06's, with spin–orbit coupling. The code is our DFT code, but for the channel's lattice and spin–orbit shift and the permittivity, which are VASP's. The interfaces are abrupt, with no interlayer. A stack has a gap if r²SCAN gives it over 0.3 eV at its one k-point. The others are averaged in, and the barriers are unsound if they are the majority. The optical permittivity is from r²SCAN in VASP.", "check_against_measurements": {"summary": "Barriers for holes were compared with 18 photoemission values from three groups, mostly of simple oxides on GaN. A change of insulator within one group's values was 0.63 eV off, against 1.03 eV for predicting no change, but among the metal oxides alone it was hardly better than predicting no change. Barriers for electrons failed the same check (1.6 eV off, no better than no change), and oxynitrides, the interface's own dipole and the other properties are unchecked.", "properties": {"barrier for holes": {"bar": "missed, with an error in a change of 0.63 eV, where 0.5 was allowed and predicting no change gives 1.03", "least_change_taken_as_resolved": "0.65 eV"}}, "failed": {"barrier for electrons": "an error in a change of 1.63 eV, against a bar of 0.50 and 1.60 for predicting no change"}}, "known_limit": "Against 12 measured cases on GaN and SiC, ten of this method's conduction edges were within about 0.8 eV, as often high as low. MgO's was about 3 eV too low, and that of an oxide of Al and Ti 1.5 eV too high. So a change in the barrier for electrons between insulators was no better than predicting none.", "caveats": ["By our own rule, a cell is partly crystallised if its cations' strongest Bragg peak is over half a perfect crystal's. Glassy ones have 0.15 to 0.4 of it, and some lie between.", "The hybrid's gaps of these glasses can miss those of real films by about 2 eV either way. Silica's is 9.9 eV against a measured 8.9 (Afanas'ev and Stesmans, 2000), and MgO's barriers on GaN are 2.3 eV for holes and 0.1 for electrons, against a measured 1.2 and 2.8 (Supardan and colleagues, 2019)."], "percent_of_stacks_with_a_gap": 100.0, "channel_gap_ev": 3.137, "values": {"electron_barrier_ev": -0.237, "hole_barrier_ev": 2.311, "insulator_gap_ev": 5.211, "density_g_cm3": 4.977, "optical_permittivity": 3.458}, "standard_errors_of_sampling": {"electron_barrier_ev": 0.081, "hole_barrier_ev": 0.081, "insulator_gap_ev": 0.056, "density_g_cm3": 0.04, "optical_permittivity": 0.024}, "partly_crystallised_but_counted_with_the_rest": {"stacks": "0 of 10", "cells_of_the_glass": "0 of 6"}, "definitions": "The barrier for holes is the channel's valence edge less the insulator's, and that for electrons is the insulator's conduction edge less the channel's. By our own rule, the glass's valence edge passes over one filled level for every 20 anions, which in oxides usually puts it 0.2 to 0.7 eV under the highest, and with nitrogen can put it further. Its conduction edge passes over up to as many empty levels that are spread over fewer than ten atoms.", "run_times": ["r²SCAN and HSE06 on the channel's crystal in our DFT code (8 atoms): 8 s on 16 vCPUs (Intel Xeon).", "melt, quench and vibrations of the glass with PET-MAD, 6 runs (115 atoms): 2,493 to 2,581 s each on 4 vCPUs (AMD EPYC).", "r²SCAN relaxation of the glass in our DFT code, 6 runs (115 atoms): 159 to 598 s each on 16 vCPUs (AMD EPYC, Intel Xeon).", "levels of the glass in our DFT code, once with HSE06 and twice with dielectric-dependent PBE0, 6 runs (115 atoms): 374 to 650 s each on 16 vCPUs (AMD EPYC).", "melt and quench of the insulator on the channel with PET-MAD, 10 runs (290 atoms): 979 to 1,820 s each on 16 vCPUs (AMD EPYC, Intel Xeon).", "r²SCAN relaxation of the stack in our DFT code, 10 runs (386 atoms): 219 to 975 s each on 16 vCPUs (Intel Xeon)."]}